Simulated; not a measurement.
{"material": "amorphous B₂Ba₂O₅ on 4H-SiC", "family": "amorphous insulators on GaN and silicon carbide", "design": {"channel": "4H-SiC", "host": "B", "guest": "Ba", "share": 0.5, "nitrogen": 0}, "what": "one cell of amorphous B₂Ba₂O₅", "formula": "Ba24B24O60", "method": "Quenched from the melt with the learned potential PET-MAD, which also gave the vibrations, and relaxed with its cell in r²SCAN (our DFT code). The gap with vibrations is from one snapshot, so its difference from the gap at rest is noisy. A gap is at Γ. It passes over one filled level for every 20 anions, and up to as many empty ones that are spread over fewer than ten atoms. The optical permittivity is from r²SCAN in VASP.", "check_against_measurements": {"summary": "Barriers for holes were compared with 18 photoemission values from three groups, mostly of simple oxides on GaN. A change of insulator within one group's values was 0.63 eV off, against 1.03 eV for predicting no change, but among the metal oxides alone it was hardly better than predicting no change. Barriers for electrons failed the same check (1.6 eV off, no better than no change), and oxynitrides, the interface's own dipole and the other properties are unchecked.", "properties": {"barrier for holes": {"bar": "missed, with an error in a change of 0.63 eV, where 0.5 was allowed and predicting no change gives 1.03", "least_change_taken_as_resolved": "0.65 eV"}}, "failed": {"barrier for electrons": "an error in a change of 1.63 eV, against a bar of 0.50 and 1.60 for predicting no change"}}, "known_limit": "Against 12 measured cases on GaN and SiC, ten of this method's conduction edges were within about 0.8 eV, as often high as low. MgO's was about 3 eV too low, and that of an oxide of Al and Ti 1.5 eV too high. So a change in the barrier for electrons between insulators was no better than predicting none.", "caveats": ["By our own rule, a cell is partly crystallised if its cations' strongest Bragg peak is over half a perfect crystal's. Glassy ones have 0.15 to 0.4 of it, and some lie between.", "The hybrid's gaps of these glasses can miss those of real films by about 2 eV either way. Silica's is 9.9 eV against a measured 8.9 (Afanas'ev and Stesmans, 2000), and MgO's barriers on GaN are 2.3 eV for holes and 0.1 for electrons, against a measured 1.2 and 2.8 (Supardan and colleagues, 2019)."], "quench_ps": 13.8, "partly_crystallised": false, "density_g_cm3": 3.821, "optical_permittivity_zz": 2.57, "gap_ev": {"r2scan": 3.495, "hse06": 4.368, "dielectric_dependent_pbe0": 6.266, "dielectric_dependent_pbe0_with_vibrations": 5.708}, "cations": {"B": {"anions_around": 2.708, "median_bond_angstrom": 1.361}, "Ba": {"anions_around": 6.875, "median_bond_angstrom": 2.768}}, "largest_force_left_ev_angstrom": 0.059, "structure_from_learned_potential": {"lattice_angstrom": [[12.751, 0.0, 0.0], [0.0, 12.751, 0.0], [0.0, 0.0, 12.751]], "sites_fractional": [["Ba", 0.8593, 0.227, 0.3064], ["B", 0.0272, 0.0144, 0.2816], ["Ba", 0.864, 0.3678, 0.0249], ["O", 0.416, 0.4556, 0.1217], ["B", 0.4391, 0.5611, 0.1017], ["O", 0.7058, 0.106, 0.4117], ["B", 0.6086, 0.3029, 0.858], ["Ba", 0.8661, 0.0474, 0.5312], ["O", 0.5856, 0.7479, 0.895], ["O", 0.1535, 0.8852, 0.434], ["O", 0.0986, 0.4779, 0.2794], ["Ba", 0.8518, 0.8832, 0.1884], ["O", 0.2202, 0.1057, 0.8624], ["O", 0.1174, 0.0464, 0.3444], ["O", 0.8404, 0.9551, 0.7169], ["O", 0.9283, 0.1646, 0.0686], ["Ba", 0.3807, 0.726, 0.8513], ["Ba", 0.2085, 0.8321, 0.2477], ["B", 0.3629, 0.0019, 0.1535], ["Ba", 0.3401, 0.5018, 0.3115], ["B", 0.1167, 0.9842, 0.4405], ["B", 0.1504, 0.6078, 0.7977], ["O", 0.0608, 0.2968, 0.3002], ["O", 0.2715, 0.9854, 0.0872], ["Ba", 0.1055, 0.2402, 0.4991], ["O", 0.6028, 0.4661, 0.5874], ["O", 0.3035, 0.8695, 0.7005], ["B", 0.0276, 0.3935, 0.2668], ["B", 0.1338, 0.3804, 0.0142], ["O", 0.4742, 0.5465, 0.4737], ["O", 0.0644, 0.4481, 0.9975], ["O", 0.6608, 0.9606, 0.1589], ["O", 0.7129, 0.3134, 0.8298], ["O", 0.9322, 0.7227, 0.5815], ["O", 0.397, 0.9187, 0.2097], ["Ba", 0.3689, 0.4191, 0.9208], ["O", 0.2055, 0.4107, 0.5815], ["B", 0.3681, 0.9432, 0.7112], ["O", 0.4525, 0.631, 0.1811], ["B", 0.8257, 0.1399, 0.0778], ["Ba", 0.7271, 0.098, 0.8259], ["O", 0.668, 0.1798, 0.5828], ["O", 0.1975, 0.8287, 0.0134], ["Ba", 0.0463, 0.0122, 0.9726], ["O", 0.0488, 0.9682, 0.1884], ["Ba", 0.541, 0.7947, 0.089], ["B", 0.8829, 0.6442, 0.5469], ["O", 0.43, 0.0183, 0.728], ["O", 0.3543, 0.3851, 0.709], ["O", 0.6131, 0.0217, 0.9866], ["O", 0.9097, 0.7924, 0.0114], ["B", 0.9279, 0.9885, 0.773], ["Ba", 0.7745, 0.3599, 0.6165], ["O", 0.4016, 0.1007, 0.1552], ["O", 0.2298, 0.5637, 0.8366], ["O", 0.4934, 0.3619, 0.4764], ["O", 0.448, 0.5917, 0.9962], ["O", 0.7138, 0.4556, 0.1169], ["O", 0.7905, 0.0378, 0.0464], ["O", 0.752, 0.2088, 0.1139], ["Ba", 0.5798, 0.3225, 0.1302], ["B", 0.3938, 0.23, 0.368], ["Ba", 0.5355, 0.0331, 0.3161], ["O", 0.9286, 0.0837, 0.8216], ["B", 0.6032, 0.7304, 0.7901], ["B", 0.6778, 0.8091, 0.376], ["B", 0.6791, 0.1831, 0.4778], ["O", 0.3995, 0.1507, 0.4365], ["O", 0.0738, 0.6626, 0.7693], ["O", 0.5956, 0.8489, 0.4126], ["O", 0.9049, 0.2414, 0.5119], ["O", 0.6603, 0.2872, 0.4265], ["O", 0.562, 0.3723, 0.9277], ["B", 0.5548, 0.305, 0.4094], ["Ba", 0.0711, 0.663, 0.0254], ["B", 0.8415, 0.7074, 0.026], ["Ba", 0.4302, 0.0817, 0.9378], ["O", 0.5485, 0.2182, 0.8228], ["O", 0.5031, 0.2594, 0.3265], ["O", 0.3754, 0.8837, 0.972], ["Ba", 0.6114, 0.6687, 0.565], ["O", 0.0101, 0.9181, 0.7876], ["O", 0.9306, 0.4069, 0.2239], ["O", 0.0749, 0.0274, 0.5279], ["O", 0.2301, 0.1746, 0.6776], ["O", 0.9304, 0.0295, 0.3224], ["B", 0.2213, 0.1394, 0.7691], ["B", 0.5247, 0.4649, 0.5167], ["B", 0.6815, 0.0084, 0.0658], ["Ba", 0.8081, 0.5698, 0.2434], ["O", 0.2057, 0.3141, 0.0282], ["O", 0.7576, 0.7133, 0.0937], ["O", 0.8283, 0.5671, 0.518], ["O", 0.003, 0.6328, 0.2158], ["O", 0.3127, 0.2838, 0.3296], ["O", 0.6948, 0.6819, 0.7567], ["B", 0.2806, 0.893, 0.02], ["B", 0.2788, 0.4001, 0.646], ["O", 0.5238, 0.749, 0.7189], ["O", 0.8649, 0.6171, 0.9702], ["B", 0.0937, 0.584, 0.2448], ["Ba", 0.1095, 0.845, 0.6281], ["Ba", 0.6623, 0.5584, 0.9477], ["Ba", 0.4577, 0.2088, 0.6339], ["Ba", 0.8741, 0.758, 0.7955], ["Ba", 0.2019, 0.1863, 0.2001], ["O", 0.7596, 0.7636, 0.345], ["O", 0.1889, 0.6314, 0.2335]]}, "structure_after_r2scan": {"lattice_angstrom": [[11.948, -0.194, 0.007], [-0.194, 12.869, 0.799], [0.007, 0.799, 12.814]], "sites_fractional": [["Ba", 0.8654, 0.2144, 0.3049], ["B", 0.0284, 0.0069, 0.2927], ["Ba", 0.8444, 0.382, 0.0365], ["O", 0.4178, 0.4591, 0.0666], ["B", 0.3684, 0.5554, 0.0474], ["O", 0.7091, 0.0874, 0.4322], ["B", 0.6118, 0.3205, 0.8504], ["Ba", 0.8886, 0.0374, 0.5456], ["O", 0.5661, 0.7576, 0.8924], ["O", 0.1687, 0.8872, 0.4497], ["O", 0.0981, 0.4806, 0.2943], ["Ba", 0.8581, 0.8516, 0.2183], ["O", 0.2099, 0.1102, 0.8598], ["O", 0.1272, 0.0473, 0.3432], ["O", 0.8258, 0.9419, 0.7322], ["O", 0.945, 0.1782, 0.0842], ["Ba", 0.3411, 0.7436, 0.8829], ["Ba", 0.2019, 0.8301, 0.2662], ["B", 0.3653, 0.0042, 0.1592], ["Ba", 0.345, 0.4957, 0.2847], ["B", 0.1394, 0.9881, 0.4462], ["B", 0.134, 0.5895, 0.7899], ["O", 0.0739, 0.2995, 0.2859], ["O", 0.2699, 0.9936, 0.0914], ["Ba", 0.1469, 0.2451, 0.4833], ["O", 0.6108, 0.4379, 0.5372], ["O", 0.3507, 0.8961, 0.7059], ["B", 0.0306, 0.397, 0.267], ["B", 0.1317, 0.3904, 0.9829], ["O", 0.5095, 0.5604, 0.4164], ["O", 0.0528, 0.4528, 0.9836], ["O", 0.6731, 0.9565, 0.1736], ["O", 0.6832, 0.2939, 0.7744], ["O", 0.9498, 0.7197, 0.6126], ["O", 0.4008, 0.9153, 0.2149], ["Ba", 0.3651, 0.4406, 0.8547], ["O", 0.2579, 0.4437, 0.4905], ["B", 0.4106, 0.9739, 0.7233], ["O", 0.4202, 0.6411, 0.0834], ["B", 0.837, 0.143, 0.0872], ["Ba", 0.7096, 0.0845, 0.8084], ["O", 0.6816, 0.1596, 0.5955], ["O", 0.1877, 0.8397, 0.0294], ["Ba", 0.0292, 0.0025, 0.9815], ["O", 0.0472, 0.9677, 0.2012], ["Ba", 0.5448, 0.8159, 0.0835], ["B", 0.9003, 0.6411, 0.5815], ["O", 0.4692, 0.0519, 0.7439], ["O", 0.389, 0.463, 0.6406], ["O", 0.6165, 0.0231, 0.9994], ["O", 0.9012, 0.7914, 0.0276], ["B", 0.9226, 0.9792, 0.7776], ["Ba", 0.807, 0.3459, 0.6002], ["O", 0.4086, 0.1022, 0.1598], ["O", 0.1708, 0.5088, 0.7598], ["O", 0.546, 0.3953, 0.3698], ["O", 0.2739, 0.5663, 0.9852], ["O", 0.6868, 0.4334, 0.1561], ["O", 0.8087, 0.0435, 0.0537], ["O", 0.7497, 0.1963, 0.1219], ["Ba", 0.5473, 0.2975, 0.1212], ["B", 0.398, 0.2385, 0.3661], ["Ba", 0.5508, 0.0117, 0.3242], ["O", 0.9227, 0.0754, 0.8117], ["B", 0.5744, 0.6943, 0.8144], ["B", 0.6498, 0.7698, 0.4027], ["B", 0.6885, 0.1635, 0.4908], ["O", 0.3764, 0.2101, 0.4676], ["O", 0.1045, 0.6767, 0.8164], ["O", 0.5708, 0.8122, 0.4444], ["O", 0.9267, 0.2306, 0.5031], ["O", 0.68, 0.27, 0.4331], ["O", 0.64, 0.3818, 0.9268], ["B", 0.5845, 0.296, 0.3797], ["Ba", 0.0773, 0.6522, 0.0431], ["B", 0.829, 0.7049, 0.0493], ["Ba", 0.4222, 0.1039, 0.9432], ["O", 0.5, 0.2796, 0.849], ["O", 0.5195, 0.2222, 0.3368], ["O", 0.3733, 0.9045, 0.9759], ["Ba", 0.5647, 0.6163, 0.6045], ["O", 0.0129, 0.9147, 0.7909], ["O", 0.9268, 0.412, 0.2263], ["O", 0.1141, 0.034, 0.5324], ["O", 0.2489, 0.2329, 0.6946], ["O", 0.9285, 0.0085, 0.3406], ["B", 0.2231, 0.1715, 0.7757], ["B", 0.558, 0.4691, 0.4456], ["B", 0.6937, 0.0115, 0.077], ["Ba", 0.7826, 0.5447, 0.2765], ["O", 0.2055, 0.3222, 0.9849], ["O", 0.7404, 0.7049, 0.1195], ["O", 0.8475, 0.5616, 0.5573], ["O", 0.9922, 0.6417, 0.2515], ["O", 0.3338, 0.282, 0.288], ["O", 0.6694, 0.6866, 0.7568], ["B", 0.2758, 0.9064, 0.0296], ["B", 0.32, 0.4558, 0.5668], ["O", 0.4829, 0.6252, 0.7994], ["O", 0.8478, 0.617, 0.0], ["B", 0.0892, 0.5907, 0.2685], ["Ba", 0.1373, 0.8519, 0.6501], ["Ba", 0.6205, 0.5619, 0.0076], ["Ba", 0.4896, 0.2595, 0.6374], ["Ba", 0.8616, 0.7494, 0.8123], ["Ba", 0.1871, 0.1914, 0.1732], ["O", 0.7329, 0.7303, 0.3643], ["O", 0.1918, 0.6388, 0.2464]]}, "run_times": ["r²SCAN and HSE06 on the channel's crystal in our DFT code (8 atoms): 8 s on 16 vCPUs (Intel Xeon).", "melt, quench and vibrations of the glass with PET-MAD, 6 runs (108 atoms): 2,261 to 2,433 s each on 4 vCPUs (AMD EPYC).", "r²SCAN relaxation of the glass in our DFT code, 6 runs (108 atoms): 517 to 604 s each on 16 vCPUs (AMD EPYC).", "levels of the glass in our DFT code, once with HSE06 and twice with dielectric-dependent PBE0, 6 runs (108 atoms): 249 to 600 s each on 16 vCPUs (AMD EPYC, Intel Xeon).", "melt and quench of the insulator on the channel with PET-MAD, 10 runs (279 atoms): 724 to 1,791 s each on 16 vCPUs (AMD EPYC, Intel Xeon).", "r²SCAN relaxation of the stack in our DFT code, 10 runs (375 atoms): 254 to 774 s each on 16 vCPUs (AMD EPYC, Intel Xeon)."]}